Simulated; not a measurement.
{"formula": "C17H14ClNO5", "space_group": "P-1", "property": "Bader charges", "method": {"name": "r²SCAN+rVV10, with Bader's analysis of the density", "program": "our DFT code", "known_error": "In our tests on over 100 crystals, our DFT code's and VASP's mean charges of an element differed by 0.01 e in the median, and by about 0.3 e at most, in perchlorates, where our DFT code's match a calculation with all the electrons."}, "notes": ["Sites are numbered by element in the order of the structure's list, and are given only where an element's atoms differ by 0.05 e or more.", "A Bader charge is not an oxidation state: in a salt it's usually smaller, and in an alloy it also counts how the atoms share the space.", "Our own script averages the atoms' charges, and gives any maximum of the density on a bond between two like atoms of a non-metal or metalloid to those atoms.", "The remaining notes are on the crystal's structure and ground state.", "In a crystal of molecules, the gap in r²SCAN+rVV10 was typically 35 to 45% narrower than by G₀W₀ in our tests."], "values": {"mean_charges_e": {"C": 0.34, "H": 0.12, "O": -1.19, "N": -1.34, "Cl": -0.27}, "charges_of_unlike_sites_e": {"C1": -0.01, "C2": 0.03, "C3": 0.01, "C4": 0.02, "C5": 0.42, "C6": -0.06, "C7": -0.03, "C8": 1.51, "C9": -0.05, "C10": 0.57, "C11": 0.0, "C12": -0.04, "C13": 1.51, "C14": 0.04, "C15": 1.44, "C16": 0.48, "C17": -0.01, "H1": 0.1, "H2": 0.09, "H3": 0.1, "H4": 0.11, "H5": 0.03, "H6": 0.13, "H7": 0.15, "H8": 0.14, "H9": 0.54, "H10": 0.07, "H11": 0.06, "H12": 0.07, "H13": 0.06, "H14": 0.08, "O1": -1.21, "O2": -1.14, "O3": -1.2, "O4": -1.25, "O5": -1.16}, "mean_basin_volumes_Å3": {"C": 9.5, "H": 6.1, "O": 16.8, "N": 14.4, "Cl": 30.1}}, "structure": {"cell": {"a": 7.097, "b": 11.039, "c": 11.622, "alpha": 64.95, "beta": 88.33, "gamma": 70.48}, "sites": [["C", "2i", 0.0024, 0.2138, 0.0192], ["C", "2i", 0.094, 0.8379, 0.1492], ["C", "2i", 0.1081, 0.1091, 0.8363], ["C", "2i", 0.1429, 0.7854, 0.0587], ["C", "2i", 0.164, 0.053, 0.7386], ["C", "2i", 0.191, 0.5046, 0.726], ["C", "2i", 0.2036, 0.1614, 0.0027], ["C", "2i", 0.204, 0.6504, 0.669], ["C", "2i", 0.2254, 0.454, 0.6387], ["C", "2i", 0.2366, 0.148, 0.5225], ["C", "2i", 0.2413, 0.0302, 0.5073], ["C", "2i", 0.2563, 0.111, 0.9109], ["C", "2i", 0.2599, 0.5654, 0.5194], ["C", "2i", 0.2681, 0.2653, 0.42], ["C", "2i", 0.2796, 0.0259, 0.3887], ["C", "2i", 0.2987, 0.2602, 0.3069], ["C", "2i", 0.3242, 0.3762, 0.19], ["H", "2i", 0.0408, 0.7494, 0.9076], ["H", "2i", 0.0415, 0.0285, 0.7098], ["H", "2i", 0.159, 0.4541, 0.8229], ["H", "2i", 0.2105, 0.8381, 0.2071], ["H", "2i", 0.2129, 0.4068, 0.1101], ["H", "2i", 0.2179, 0.9383, 0.5823], ["H", "2i", 0.2283, 0.3524, 0.6464], ["H", "2i", 0.2645, 0.359, 0.4305], ["H", "2i", 0.2662, 0.7716, 0.4808], ["H", "2i", 0.3188, 0.1582, 0.0641], ["H", "2i", 0.3021, 0.9583, 0.7729], ["H", "2i", 0.3053, 0.469, 0.2071], ["H", "2i", 0.4131, 0.0722, 0.897], ["H", "2i", 0.4737, 0.3414, 0.162], ["O", "2i", 0.1804, 0.7301, 0.7198], ["O", "2i", 0.2008, 0.1656, 0.6285], ["O", "2i", 0.2904, 0.5611, 0.4176], ["O", "2i", 0.293, 0.9278, 0.361], ["O", "2i", 0.306, 0.1445, 0.2905], ["N", "2i", 0.2475, 0.6788, 0.5458], ["Cl", "2i", 0.3957, 0.7195, 0.0407]], "relaxed_in": "r²SCAN+rVV10", "starting_structure": "a measured one from the Crystallography Open Database"}, "ground_state": {"method": "r²SCAN+rVV10", "program": "our DFT code", "energy_above_hull_meV_per_atom": 272, "magnetic_order": "none"}, "notes_on_the_results": {"notes": ["The basins leave out 3% of the cell, where the density is under 0.001 electrons per bohr³."]}, "run_times": {"this_property": ["Our DFT code, r²SCAN+rVV10 single point with Bader charges (76 atoms, 60 k-points): 77 s on 16 vCPUs (Intel Xeon)."]}}